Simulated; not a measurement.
{"formula": "BaCoS2", "space_group": "P-1", "property": "band gap and magnetic moments under pressure", "method": {"name": "r²SCAN, from cells of slightly less and more volume with the shape and atoms relaxed, at 0 K", "program": "dft", "known_error": "In our tests of r²SCAN on nine mostly stiff crystals without moments, the gap's dE/d ln V was on average 1.0 eV from the measured one and its dE/dP 7 meV per GPa, though a soft crystal's error per GPa can be many times that, and those tests say nothing of a magnet's slopes."}, "notes": ["The remaining notes are on the crystal's structure and ground state.", "r²SCAN's large moments can open a gap in a chalcogenide or pnictide of Fe, Co or Ni that is really a metal, as FeSe is, though a real gap may also be over twice as wide.", "r²SCAN can choose the wrong magnetic order, or give one to a crystal that really has none."], "structure": {"cell": {"a": 4.377, "b": 8.952, "c": 9.434, "alpha": 90.14, "beta": 90.11, "gamma": 90.05}, "sites": [["Ba", "2i", 0.2487, 0.2008, 0.3778], ["Ba", "2i", 0.251, 0.1933, 0.8728], ["Co", "2i", 0.2525, 0.5902, 0.368], ["Co", "2i", 0.2529, 0.5902, 0.8808], ["S", "2i", 0.2483, 0.8451, 0.8723], ["S", "2i", 0.2494, 0.8458, 0.377], ["S", "2i", 0.2495, 0.5158, 0.6251], ["S", "2i", 0.2495, 0.5193, 0.1245]], "relaxed_in": "r²SCAN", "starting_structure": "a measured one from the Crystallography Open Database"}, "values": {"gap_slope_with_pressure_meV_per_GPa": -75.9, "gap_slope_with_log_volume_eV": 4.04, "least_direct_gap_slope_with_log_volume_eV": 3.65, "log_moment_slope_with_log_volume": 0.49, "hydrostatic_bulk_modulus_GPa": 53.2}, "ground_state": {"method": "r²SCAN", "program": "dft", "energy_above_hull_meV_per_atom": 53, "band_gap_eV": 0.4, "magnetic_order": "antiferromagnetic"}, "notes_on_the_results": {"notes": ["With 2% less and more volume (steps of 0.02 in ln V), and the shape and atoms relaxed, in the same magnetic order, the pressure changes by +1.10 and −1.02 GPa, which is a bulk modulus of 53.2 GPa. Each 1% of volume changes a by 0.22%, b by 0.38% and c by 0.40%, and the angles too.", "The r²SCAN gap changes by −83 meV when squeezed and by +79 meV when stretched, so dE/d ln V is 4.04 eV and dE/dP is −75.9 meV per GPa.", "The least direct gap changes by −74 meV when squeezed and by +72 meV when stretched, so its dE/d ln V is 3.65 eV and its dE/dP is −68.7 meV per GPa.", "The integral of the spin density's size, which is 0.65 μB per atom, changes by −1.05% when squeezed and by +0.93% when stretched, so d ln m/d ln V is 0.49.", "The remaining notes are on the crystal's structure and ground state.", "The crystal's structure is within 0.1 Å of space group P2_1/m.", "The crystal's relaxation began in space group Cmme with 8 atoms in the primitive cell, and didn't keep that symmetry."]}, "run_times": {"this_property": ["r²SCAN relaxation in a fixed cell, 11 runs (32 atoms, 72 k-points, spin-polarised): from 1.9 min (2 steps) to 4.9 min (6 steps) on 16 vCPUs (AMD EPYC), summing to 36 min.", "r²SCAN single point with band energies, 3 runs (32 atoms, 72 k-points, bands at 66 k-points, spin-polarised): 2.0 to 2.5 min each on 16 vCPUs (AMD EPYC), summing to 6.7 min.", "Together these used 11 vCPU-hours."]}}